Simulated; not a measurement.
{"formula": "Zr6RuIn", "space_group": "R-3", "property": "plasma frequency and Fermi velocity", "method": {"name": "r²SCAN", "program": "The DFT code and BoltzTraP2 26.3.1", "known_error": "In our tests on 28 metals, its plasma frequencies missed the measured ones by 13% in the median and were mostly too high, most of all in the magnets Fe and FeSn, at 1.7 and 2.6 times the measured."}, "notes": ["BoltzTraP2 interpolated the bands from 586 irreducible k-points. The sums over the Fermi surface are at 300 K, without spin–orbit coupling. The plasma frequency is Drude's, unscreened. All electrons are taken to have one mean free path λ, which isn't calculated. Correlations that make electrons heavier are left out."], "structure": {"cell": {"a": 8.211, "c": 8.889}, "sites": [["Zr", "18f", 0.0185, 0.2409, 0.2166], ["Ru", "3a", 0, 0, 0], ["In", "3b", 0, 0, 0.5]], "relaxed_in": "r²SCAN", "starting_structure": "a calculated one from the Alexandria database"}, "values": {"plasma_frequency_eV": 2.98, "rms_fermi_velocity_1e5_m_per_s": 2.68, "resistivity_times_mean_free_path_1e-16_ohm_m2": 16.3, "lowest_plasma_frequency_eV": 2.52, "highest_plasma_frequency_eV": 3.18, "resistivity_times_mean_free_path_along_best_axis_1e-16_ohm_m2": 14.7, "resistivity_times_mean_free_path_along_worst_axis_1e-16_ohm_m2": 20.8}, "ground_state": {"method": "r²SCAN", "program": "dft", "energy_above_hull_meV_per_atom": 80, "magnetic_order": "none"}, "notes_on_the_results": {"notes": ["The plasma frequency is 3.18 eV in the ab plane and 2.52 along c, with a root mean square of 2.98. On their own k-mesh, these sums have 1.02 states per eV and atom at the Fermi level.", "The resistivity times λ is 14.7 × 10⁻¹⁶ Ω m² in the ab plane and 20.8 along c, with a harmonic mean of 16.3."]}, "run_times": {"this_property": ["r²SCAN single point with band energies (8 atoms, 275 k-points, bands at 78 k-points): 20 s on 4 vCPUs (AMD EPYC).", "r²SCAN single point with band energies, 4 runs (8 atoms, 275 k-points): from 9 s (bands at 222 k-points) to 17 s (bands at 320 k-points) on 16 vCPUs, summing to 51 s.", "BoltzTraP2, band interpolation and Boltzmann transport, 3 runs (8 atoms, 6 bands): from 4 s (222 irreducible k-points) to 5 s (78 irreducible k-points) on 4 vCPUs (Intel Xeon), summing to 13 s.", "Together these used 16 vCPU-minutes."]}}